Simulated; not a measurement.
{"formula": "Ni2Rh2Ir5", "space_group": "C2/m", "property": "electric field gradients and quadrupole couplings", "method": {"name": "r²SCAN", "program": "our DFT code", "known_error": "These runs use our DFT code's usual PAW data, as the ground state did."}, "notes": ["The gradients are for atoms at rest. Vzz is the tensor's principal value of largest size. A coupling is the size of eQVzz/h, for the isotope's tabulated quadrupole moment Q (Stone, IAEA, INDC(NDS)-0833, 2021). A site's number counts its element's sites in the structure's order.", "Spin–orbit coupling is left out, which can move the gradients at and beside Ir. In our tests it moved some heavy elements' by next to nothing, and Bi's in Bi₂Se₃ by over half.", "The gradients are those of the magnetic state, whose order, uneven filling of the orbitals or slight distortion can give a site a gradient or an asymmetry that the structure's symmetry forbids. Where it makes a site's atoms differ, the largest is given. An NQR line leaves out the hyperfine field of that order, which would split it.", "The remaining notes are on the crystal's structure and ground state.", "r²SCAN can give a metal moments that are too large, or that the real one lacks, and can choose the wrong order."], "caution": "Some of these results are doubtful; see the notes after them.", "values": {"sites": {"Ni": {"Vzz_1e21_V_per_m2": -1.03, "asymmetry": 0.35, "isotope": "61Ni", "quadrupole_coupling_size_MHz": 4.02, "highest_NQR_line_MHz": 2.05}, "Rh": {"Vzz_1e21_V_per_m2": -2.51, "asymmetry": 0.09}, "Ir1": {"Vzz_1e21_V_per_m2": -5.68, "asymmetry": 0.51, "Vzz_axis": "along a", "isotope": "191Ir", "quadrupole_coupling_size_MHz": 112, "highest_NQR_line_MHz": 58.5}, "Ir2": {"Vzz_1e21_V_per_m2": -5.2, "asymmetry": 0.39, "Vzz_axis": "at 56° to its shortest bond (to Ir)", "isotope": "191Ir", "quadrupole_coupling_size_MHz": 103, "highest_NQR_line_MHz": 52.6}, "Ir3": {"Vzz_1e21_V_per_m2": 4.53, "asymmetry": 0.67, "Vzz_axis": "along its bonds to Ir and Ni", "isotope": "191Ir", "quadrupole_coupling_size_MHz": 89.4, "highest_NQR_line_MHz": 47.9}}}, "structure": {"cell": {"a": 11.33, "b": 3.769, "c": 5.986, "beta": 109.02}, "sites": [["Ni", "4i", 0.4436, 0, 0.6721], ["Rh", "4i", 0.1099, 0, 0.6599], ["Ir", "2a", 0, 0, 0], ["Ir", "4i", 0.2238, 0, 0.33], ["Ir", "4i", 0.3362, 0, 0.0048]], "relaxed_in": "r²SCAN", "starting_structure": "a calculated one from the Alexandria database"}, "ground_state": {"method": "r²SCAN", "program": "our DFT code", "energy_above_hull_meV_per_atom": 51, "magnetic_order": "antiferromagnetic"}, "notes_on_the_results": {"notes": ["By Löwdin's projections in our DFT code, Ir1's d orbitals hold 7.89 electrons, and dxy + dx²−y² − (dxz + dyz)/2 − dz² is +0.05, with z along the axis of Vzz; Ir2's d orbitals hold 7.86 electrons, and dxy + dx²−y² − (dxz + dyz)/2 − dz² is 0.00, with z along the axis of Vzz; Ir3's d orbitals hold 7.88 electrons, and dxy + dx²−y² − (dxz + dyz)/2 − dz² is +0.05, with z along the axis of Vzz. These counts move charge from anions to cations, so they compare only between sites with like neighbours, and to about 0.03 electron. A positive imbalance makes Vzz more positive, but uneven p orbitals, which aren't counted, often outweigh it.", "The gradient at Ir1, Ir2 and Ir3 is less sure than the known error says.", "The gradient at Ni is less sure than the known error says. In our repeats of gradients over 0.3 × 10²¹ V/m² that passed our other checks, our DFT code's and VASP's sizes differed by over a quarter at 17 of 48 sites of Ni, against 4% of the sites of most other elements.", "At Ni and Rh, a coarser mesh of k-points may change the gradient by up to a quarter, or by 0.04 × 10²¹ V/m² where it is small."]}, "run_times": {"this_property": ["Our DFT code, r²SCAN single point with electric field gradients (18 atoms, 792 k-points, spin-polarised): 3.5 min on 16 vCPUs (Intel Xeon).", "Our DFT code, r²SCAN single point with electric field gradients on a coarser k-mesh as a check (18 atoms, 378 k-points, spin-polarised): 85 s on 16 vCPUs (Intel Xeon).", "Our DFT code, r²SCAN single point (18 atoms, 392 k-points, spin-polarised): 1.7 min on 16 vCPUs (AMD EPYC).", "Together these used 1.8 vCPU-hours."]}}